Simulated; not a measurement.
{"formula": "MgZnSeS", "space_group": "P3m1", "property": "point defect", "of": {"defect": "Al on Zn's site"}, "method": {"name": "HSE06 supercell at one k-point, with the atoms held where r²SCAN left them after a search in PBEsol, and corrected for its size", "program": "VASP 6.6.1, with our DFT code for the band gap and the permittivities, and pydefect 0.10.1 for the correction"}, "notes": ["Charges from +1 to −1 were calculated, in a supercell of 48 atoms whose images lie 10.4 Å apart. There, at one mean-value k-point, away from Γ, VASP relaxed eleven defect structures with PBEsol, and then, with r²SCAN, the best at each charge that the defect held. A relaxation stops, often at its first step in the second functional, once it is predicted to gain under 4 meV more in the first or 8 meV in the second, and that gain is counted. One that runs out of steps may have up to 50 meV left. The size correction (after Kumagai and Oba) uses a static permittivity of 7.8 to 8.2 by axis.", "Only the nearest neighbours are listed, so longer bonds may be left out.", "The remaining notes are on the crystal's structure and ground state.", "The gap in r²SCAN is typically 20 to 30% too narrow, by our tests."], "caution": "Some of these results are doubtful; see the notes after them.", "structure": {"cell": {"a": 3.995, "c": 6.586}, "sites": [["Mg", "1a", 0, 0, 0], ["Zn", "1b", "1/3", "2/3", 0.4793], ["Se", "1b", "1/3", "2/3", 0.8512], ["S", "1a", 0, 0, 0.3727]], "relaxed_in": "r²SCAN", "starting_structure": "a calculated one from the Open Quantum Materials Database"}, "values": {"host_band_gap_eV": 2.86, "stable_charges": [1, 0], "transition_levels": [{"charges": "+1/0", "above_valence_band_eV": 2.81, "below_conduction_band_eV": 0.04, "kind": "shallow donor"}]}, "ground_state": {"method": "r²SCAN", "program": "our DFT code", "energy_above_hull_meV_per_atom": 86, "magnetic_order": "none"}, "notes_on_the_results": {"notes": ["VASP then ran HSE06 on two of the defect's structures and on the perfect cell, with the atoms held. Those are the states that were stable in r²SCAN or might become so, and the hybrid hasn't tested any other charge. The valence-band top is the perfect cell's highest level, moved by r²SCAN's step from its k-point to the true top, and the gap of 2.9 eV is HSE06's by our DFT code.", "As the Fermi level rises through the gap, the defect's charge goes from +1 to 0. (+1/0) is shallow: no deeper state of its electron was found, and a hydrogen-like model with a calculated band mass of 0.21 free-electron masses binds it by roughly 0.044 eV. No negative state was found to be stable in the gap.", "Counting from the valence-band top, the study from r²SCAN's energies, in the same gap, has (+1/0) shallow, about 0.044 eV from the conduction-band bottom by a hydrogen-like model.", "At a charge of +1, it has 3 S at 2.32 Å and 1 Se at 2.39 Å, where Zn had 3 S at 2.41 Å and 1 Se at 2.45 Å.", "In HSE06 some of the charge is in a band at a charge of 0, so that state is left out.", "These further numbers aren't settled. A state at a charge of 0 isn't counted, since some of the charge is in a band. If it is counted, then by HSE06's own states, at +1 and 0, (+1/0) lies 0.52 eV inside the conduction band. The energy of so spread an electron depends on the cell. At its one k-point, the perfect crystal's lowest empty level lies 0.96 eV above the conduction-band bottom, and the electron gains up to 0.12 eV by exchange with itself.", "A shallow level's depth isn't the hybrid's own, since the model takes its mass and permittivity from the study in r²SCAN. HSE06 often makes so wide a gap too narrow, by a few tenths of an eV or, in the widest, by over 2 eV, so levels may lie further from one edge or both than is given, and one just inside the true gap may be missed."], "on_the_method": {"known_error": "Twenty donors' levels were 0.13 eV from measured ones on average, but the eight deeper than 0.1 eV were 0.3 off and the worst 1.2."}}, "run_times": {"this_property": ["Our DFT code, r²SCAN single point (4 atoms, 144 k-points): 6 s on 4 vCPUs (AMD EPYC).", "Our DFT code, HSE06 single point (4 atoms, 144 k-points): 11 s on 16 vCPUs (AMD EPYC).", "Our DFT code, r²SCAN single point with band energies (4 atoms, 243 k-points, bands at 4 k-points): 6 s on 4 vCPUs (AMD EPYC).", "Our DFT code, r²SCAN DFPT Γ-point phonons, permittivity and Born charges with their ground state (4 atoms, 196 k-points, further k-points of its own for the field's response): 20 s on 4 vCPUs (AMD EPYC).", "pydefect, finite-size charge corrections, 14 runs: 2 to 3 s each on 4 vCPUs, summing to 38 s.", "Its runs, timed or not, include those on the perfect crystal, and the semilocal search for the defect's structures."]}}